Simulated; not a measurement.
{"formula": "WPd12Zn3", "space_group": "P4/mmm", "property": "plasma frequency and Fermi velocity", "method": {"name": "r²SCAN", "program": "The DFT code and BoltzTraP2 26.3.1", "known_error": "In our tests on 28 metals, its plasma frequencies missed the measured ones by 13% in the median and were mostly too high, most of all in the magnets Fe and FeSn, at 1.7 and 2.6 times the measured."}, "notes": ["BoltzTraP2 interpolated the bands from 1467 irreducible k-points. The sums over the Fermi surface are at 300 K, without spin–orbit coupling. The plasma frequency is Drude's, unscreened. All electrons are taken to have one mean free path λ, which isn't calculated. Correlations that make electrons heavier are left out."], "values": {"plasma_frequency_eV": 3.35, "rms_fermi_velocity_1e5_m_per_s": 3.07, "resistivity_times_mean_free_path_1e-16_ohm_m2": 16.5, "lowest_plasma_frequency_eV": 2.04, "highest_plasma_frequency_eV": 3.85, "resistivity_times_mean_free_path_along_best_axis_1e-16_ohm_m2": 13.4, "resistivity_times_mean_free_path_along_worst_axis_1e-16_ohm_m2": 30.6}, "structure": {"cell": {"a": 3.868, "c": 15.644}, "sites": [["W", "1a", 0, 0, 0], ["Pd", "1c", 0.5, 0.5, 0], ["Pd", "1d", 0.5, 0.5, 0.5], ["Pd", "2h", 0.5, 0.5, 0.2479], ["Pd", "4i", 0, 0.5, 0.1214], ["Pd", "4i", 0, 0.5, 0.3752], ["Zn", "1b", 0, 0, 0.5], ["Zn", "2g", 0, 0, 0.255]], "relaxed_in": "r²SCAN", "starting_structure": "a calculated one from the Alexandria database"}, "ground_state": {"method": "r²SCAN", "program": "dft", "energy_above_hull_meV_per_atom": 47, "magnetic_order": "none"}, "notes_on_the_results": {"notes": ["The plasma frequency is 3.85 eV in the ab plane and 2.04 along c, with a root mean square of 3.35. On their own k-mesh, these sums have 0.67 states per eV and atom at the Fermi level.", "The resistivity times λ is 13.4 × 10⁻¹⁶ Ω m² in the ab plane and 30.6 along c, with a harmonic mean of 16.5."]}, "run_times": {"this_property": ["r²SCAN single point with band energies, 11 runs (16 atoms, 196 k-points): from 13 s (bands at 44 k-points) to 61 s (bands at 320 k-points) on 16 vCPUs, summing to 6.7 min.", "BoltzTraP2, band interpolation and Boltzmann transport, 5 runs (16 atoms): from 5 s (13 bands, 44 irreducible k-points) to 27 s (13 bands, 1,467 irreducible k-points) on 4 vCPUs (AMD EPYC), summing to 51 s.", "Together these used 1.8 vCPU-hours."]}}